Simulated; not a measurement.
{"formula": "Ba2Mg4In3Al", "space_group": "P-4m2", "property": "electric field gradients and quadrupole couplings", "method": {"name": "r²SCAN", "program": "dft", "known_error": "In our tests on 74 crystals, 83 quadrupole couplings of various elements lay typically 10% from the measured ones, and within 25% four times in five, though small ones can be far off."}, "notes": ["The gradients are for atoms at rest. Vzz is the tensor's principal value of largest size. A coupling is the size of eQVzz/h, for the isotope's tabulated quadrupole moment Q (Stone, IAEA, INDC(NDS)-0833, 2021). A site's number counts its element's sites in the structure's order.", "Spin–orbit coupling is left out, which can move the gradients at and beside In. In our tests it moved some heavy elements' by next to nothing, and Bi's in Bi₂Se₃ by over half."], "structure": {"cell": {"a": 4.872, "c": 12.342}, "sites": [["Ba", "2g", 0, 0.5, 0.2543], ["Mg", "1a", 0, 0, 0], ["Mg", "1b", 0.5, 0.5, 0], ["Mg", "2g", 0, 0.5, 0.6296], ["In", "1c", 0.5, 0.5, 0.5], ["In", "2g", 0, 0.5, 0.8647], ["Al", "1d", 0, 0, 0.5]], "relaxed_in": "r²SCAN", "starting_structure": "a calculated one from the Alexandria database"}, "values": {"sites": {"Ba": {"Vzz_1e21_V_per_m2": 2.9, "asymmetry": 0.05, "isotope": "137Ba", "quadrupole_coupling_size_MHz": 16.6, "highest_NQR_line_MHz": 8.29}, "Mg1": {"Vzz_1e21_V_per_m2": -0.08, "asymmetry": 0.0, "isotope": "25Mg", "quadrupole_coupling_size_MHz": 0.364, "highest_NQR_line_MHz": 0.109}, "Mg2": {"Vzz_1e21_V_per_m2": -0.07, "asymmetry": 0.0, "isotope": "25Mg", "quadrupole_coupling_size_MHz": 0.348, "highest_NQR_line_MHz": 0.104}, "Mg3": {"Vzz_1e21_V_per_m2": -0.09, "asymmetry": 0.77, "isotope": "25Mg", "quadrupole_coupling_size_MHz": 0.413, "highest_NQR_line_MHz": 0.114}, "In1": {"Vzz_1e21_V_per_m2": -10.5, "asymmetry": 0.0, "isotope": "115In", "quadrupole_coupling_size_MHz": 197, "highest_NQR_line_MHz": 32.8}, "In2": {"Vzz_1e21_V_per_m2": 0.34, "asymmetry": 0.19, "isotope": "115In", "quadrupole_coupling_size_MHz": 6.4, "highest_NQR_line_MHz": 1.06}, "Al": {"Vzz_1e21_V_per_m2": -2.21, "asymmetry": 0.0, "Vzz_axis": "along c", "isotope": "27Al", "quadrupole_coupling_size_MHz": 7.84, "highest_NQR_line_MHz": 2.35}}}, "ground_state": {"method": "r²SCAN", "program": "dft", "energy_above_hull_meV_per_atom": 58, "magnetic_order": "none"}, "notes_on_the_results": {"notes": ["By Löwdin's projections, Al's p orbital along the axis of Vzz holds 1.02 electrons, and the two across it 0.76 each on average. These counts move charge from anions to cations, so they compare only between sites with like neighbours, and to about 0.03 electron. In our tests such counts followed large changes of a gradient, but not always those of about 10%.", "At Ba, Mg1, Mg2, Mg3, In1 and In2, a coarser mesh of k-points may change the gradient by up to a quarter, or by 0.04 × 10²¹ V/m² where it is small."]}, "run_times": {"this_property": ["r²SCAN single point with electric field gradients, 2 runs (10 atoms): 12 s (648 k-points) and 21 s (1,352 k-points) on 16 vCPUs (AMD EPYC).", "r²SCAN single point (10 atoms, 300 k-points): 31 s on 4 vCPUs (Intel Xeon).", "Together these used 11 vCPU-minutes."]}}